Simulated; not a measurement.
{"material": "amorphous SiO₂/largely crystalline HfO₂ with an oxide layer of U", "family": "dipole layers between amorphous silica and largely crystalline hafnia", "design": {"dopant": "U", "codopant": null, "share": 50}, "added_cations_1e14_per_cm2": {"U": 7.26}, "method": "Learned potentials made this structure. NEP89 quenched the two films, and PET-MAD relaxed them, and then, with every mass set to 25 u, melted the middle of the stack at 5000 K, held it at 3200 K for 4.5 ps, cooled it to 1400 K in 9 ps and then to 100 K, and relaxed it. r²SCAN at 500 eV (PAW, Γ point, dipole correction) then relaxed it for up to 12 steps, towards 0.12 eV/Å. Atoms tagged 0 stayed where the potentials put them, and those tagged 2 moved as one body. The undoped stacks' and crystalline oxides' values were calculated beforehand in the DFT code, with the same PAW files. A threshold shift is the vacuum step of a blank, which is the same stack with a layer of HfO₂, less this stack's.", "check_against_measurements": "This method missed its check: for six elements, differences between mean shifts were 0.32 V off, where 0.25 was allowed and predicting no change gives 0.44. That supports a large change's direction, and not its size. The other quantities are unchecked. No measured shift was compared for U.", "limits": "There is no silicon channel, gate metal or fixed charge, and the layer was put at the interface by hand. The potentials have no explicit long-range electrostatics. PET-MAD's energies favour large dipoles more than r²SCAN's do, so it probably exaggerates differences between layers. The slab's free faces can set its gap. The melt's height is fixed by an assumed volume for each oxide, which the added thickness mostly repeats.", "note": "This is one small glass. Its step scatters from glass to glass by 0.6 to 1.2 V, depending on the layer, so only the mean of many is a prediction. A state's shares are as the DFT code divides it among the atoms, and another division would give other shares.", "zero_of_the_shifts": "The blank only adds HfO₂ to HfO₂, which should shift nothing, yet its vacuum step lies 0.26 ± 0.05 V from that of the stack with no layer, for an unknown cause. So the zero of these shifts is unsure by about that much, and those from the blank were mostly more negative than the measured ones.", "threshold_shift_of_all_cells_V": {"mean": -0.264, "standard_error": 0.067, "cells": 119, "mean_from_the_stack_with_no_layer": -0.005}, "r2SCAN": {"vacuum_step_hafnia_less_silica_eV": -1.855, "slab_gap_eV": 1.421, "highest_filled_state_shares": {"O": 0.7, "Si": 0.0, "Hf": 0.01, "U": 0.29}, "lowest_empty_state_shares": {"O": 0.1, "Si": 0.0, "Hf": 0.01, "U": 0.89}, "threshold_shift_V": -0.006, "largest_force_left_eV_per_angstrom": 0.095, "dopants": {"U": {"effective_coordination_number": 4.16, "oxygen_bond_angstrom": 1.982, "share_of_its_oxygens_on_Si": 0.06, "share_of_its_oxygens_on_Hf": 0.53}}, "Si_O_Si_bridges": 47, "oxygens_on_one_Si": 2, "O_O_bonds": 0}, "structure_from_the_learned_potentials": {"cell_angstrom": [10.5, 10.5, 30.0], "elements": "O O O O Si O Si O O O O O Si O O Si Si Si O Si Si O O O Si O Si O O Si O O O Si O O O O O Si Si O O Si O O O O O Si Si O O O O O O Si Si O Si O O O Si Si O O Si O O Si O Hf Hf O O O O O O O O O O O O Hf O O Hf Hf O O O Hf Hf O O Hf O Hf Hf O Hf Hf Hf Hf O O Hf O Hf O O O O O O O O O O Hf O O O O Hf Hf Hf Hf O O O O Hf O Hf O O Hf O O U O O U U O U U O O O O O U O O U O O O U O O O O O O O O O O O", "tags": "01001111001000010100011011110001001000001110110010001011111100011010110121211222221112211222122211121112112111222212111121112122211212222221211111111111111111111111111111111111", "positions_angstrom": [[7.958, 3.794, 7.403], [6.072, 8.471, 9.804], [5.118, 6.359, 5.103], [9.864, 5.05, 5.852], [2.868, 9.773, 9.272], [0.789, 2.835, 9.558], [3.4, 4.633, 10.757], [6.222, 10.118, 11.778], [9.252, 0.925, 7.554], [0.346, 1.408, 5.421], [4.888, 4.233, 11.27], [6.62, 9.999, 7.417], [1.799, 3.466, 8.365], [5.679, 4.941, 7.192], [5.818, 0.955, 5.244], [0.234, 7.739, 11.838], [1.825, 1.175, 6.099], [5.968, 8.544, 11.443], [1.164, 7.209, 6.31], [4.845, 2.131, 5.794], [5.746, 4.946, 5.559], [6.534, 3.678, 9.442], [6.694, 2.266, 11.568], [1.703, 10.051, 6.104], [0.872, 1.349, 10.234], [4.57, 7.953, 12.069], [8.091, 6.385, 11.55], [7.436, 4.888, 11.674], [5.318, 7.782, 7.432], [0.31, 5.913, 6.884], [3.46, 8.271, 5.758], [4.976, 8.46, 16.786], [8.858, 8.914, 8.583], [5.643, 9.071, 8.366], [2.804, 8.912, 10.605], [2.117, 8.838, 8.183], [7.311, 4.863, 5.094], [4.976, 3.59, 5.043], [1.847, 2.175, 7.387], [2.095, 8.552, 6.584], [9.414, 7.497, 9.163], [10.133, 0.589, 14.299], [7.669, 0.552, 9.748], [9.296, 1.217, 5.925], [7.81, 7.819, 16.869], [3.078, 3.914, 9.296], [4.357, 10.012, 8.684], [9.771, 6.56, 7.909], [8.299, 6.646, 9.96], [6.4, 3.652, 7.876], [5.002, 7.804, 5.832], [8.697, 2.614, 5.349], [0.145, 7.751, 10.2], [8.28, 0.032, 5.375], [10.247, 0.289, 9.76], [8.622, 0.598, 12.208], [3.364, 6.248, 10.472], [8.94, 0.03, 8.867], [7.291, 0.775, 11.334], [1.768, 7.302, 12.284], [6.719, 10.214, 5.78], [3.318, 1.574, 5.521], [5.481, 2.404, 7.305], [0.684, 1.277, 11.864], [10.134, 0.304, 12.703], [8.514, 4.124, 5.906], [2.272, 0.708, 9.688], [6.064, 8.851, 5.155], [6.411, 3.773, 11.035], [9.561, 6.648, 12.275], [1.253, 4.799, 7.616], [3.133, 7.562, 11.39], [6.238, 2.397, 23.134], [8.962, 9.484, 20.868], [7.703, 2.395, 24.526], [10.229, 0.677, 21.292], [10.141, 4.13, 21.271], [0.985, 5.898, 23.137], [0.986, 9.402, 23.133], [0.988, 2.401, 23.143], [8.961, 9.411, 22.936], [3.75, 7.651, 24.893], [4.851, 9.721, 19.105], [7.282, 8.874, 20.01], [8.583, 4.994, 16.753], [6.556, 4.143, 24.956], [3.713, 9.412, 22.937], [2.85, 2.544, 17.063], [7.629, 4.063, 20.937], [3.748, 4.149, 24.903], [5.126, 7.646, 23.427], [7.708, 5.894, 24.525], [10.341, 2.366, 19.396], [1.311, 7.65, 24.946], [8.964, 2.398, 22.944], [5.12, 0.648, 23.426], [6.39, 0.589, 19.544], [4.087, 1.034, 16.801], [1.991, 2.594, 15.159], [10.37, 0.65, 23.428], [4.984, 0.512, 21.302], [6.471, 8.103, 18.329], [3.681, 9.446, 20.826], [6.561, 7.645, 24.952], [3.732, 5.904, 20.589], [1.071, 0.716, 19.476], [7.708, 9.399, 24.522], [3.628, 2.51, 20.834], [3.404, 4.451, 16.468], [2.144, 7.562, 20.652], [2.458, 5.898, 24.522], [6.235, 9.397, 23.137], [2.456, 2.399, 24.531], [8.995, 4.149, 24.9], [2.414, 4.265, 20.87], [1.304, 0.648, 24.955], [2.455, 0.753, 20.977], [10.212, 5.736, 19.368], [9.791, 9.938, 16.874], [3.671, 6.519, 15.037], [8.995, 0.647, 24.901], [9.756, 7.605, 21.22], [2.388, 9.578, 19.13], [8.81, 5.777, 20.785], [6.552, 0.648, 24.952], [6.913, 10.018, 14.844], [3.746, 0.65, 24.899], [1.307, 4.152, 24.958], [10.373, 7.65, 23.424], [8.904, 2.388, 20.822], [3.606, 9.765, 17.458], [10.372, 4.147, 23.432], [7.279, 6.089, 19.388], [8.962, 5.9, 22.94], [9.0, 7.652, 24.893], [3.715, 5.895, 22.94], [2.457, 9.402, 24.521], [3.713, 2.402, 22.945], [5.12, 4.144, 23.431], [0.898, 3.622, 17.365], [6.237, 5.893, 23.141], [0.97, 4.119, 19.389], [4.683, 7.668, 21.329], [4.586, 4.786, 18.943], [3.891, 6.521, 16.956], [6.074, 3.281, 17.202], [8.701, 1.76, 16.424], [9.166, 6.436, 15.752], [6.494, 4.31, 15.473], [4.382, 3.998, 14.039], [2.659, 4.631, 14.21], [1.003, 7.597, 19.006], [10.352, 9.485, 19.389], [10.462, 9.225, 12.409], [2.436, 8.036, 17.149], [2.437, 4.361, 12.035], [5.926, 5.807, 16.676], [10.498, 2.227, 15.86], [9.509, 7.978, 14.853], [4.572, 7.116, 18.837], [8.288, 9.988, 15.956], [5.128, 2.22, 19.472], [7.737, 0.688, 21.02], [7.018, 10.166, 17.83], [6.354, 4.002, 19.167], [4.932, 4.219, 21.298], [7.566, 5.786, 14.505], [1.126, 5.506, 14.701], [1.432, 0.939, 17.343], [10.483, 7.36, 17.444], [7.628, 2.35, 19.129], [2.232, 5.838, 18.776], [2.472, 2.49, 19.106], [9.896, 3.584, 14.744], [7.105, 7.569, 12.06], [6.956, 2.919, 14.456]]}, "structure_after_r2SCAN": {"cell_angstrom": [10.5, 10.5, 30.0], "elements": "O O O O Si O Si O O O O O Si O O Si Si Si O Si Si O O O Si O Si O O Si O O O Si O O O O O Si Si O O Si O O O O O Si Si O O O O O O Si Si O Si O O O Si Si O O Si O O Si O Hf Hf O O O O O O O O O O O O Hf O O Hf Hf O O O Hf Hf O O Hf O Hf Hf O Hf Hf Hf Hf O O Hf O Hf O O O O O O O O O O Hf O O O O Hf Hf Hf Hf O O O O Hf O Hf O O Hf O O U O O U U O U U O O O O O U O O U O O O U O O O O O O O O O O O", "tags": "01001111001000010100011011110001001000001110110010001011111100011010110121211222221112211222122211121112112111222212111121112122211212222221211111111111111111111111111111111111", "positions_angstrom": [[7.958, 3.794, 7.403], [6.078, 8.468, 9.805], [5.118, 6.359, 5.103], [9.864, 5.05, 5.852], [2.872, 9.774, 9.264], [0.809, 2.841, 9.573], [3.457, 4.647, 10.675], [6.286, 10.072, 11.81], [9.252, 0.925, 7.554], [0.346, 1.408, 5.421], [4.956, 4.316, 11.183], [6.62, 9.999, 7.417], [1.799, 3.466, 8.365], [5.679, 4.941, 7.192], [5.818, 0.955, 5.244], [0.246, 7.69, 11.786], [1.825, 1.175, 6.099], [5.996, 8.51, 11.442], [1.164, 7.209, 6.31], [4.845, 2.131, 5.794], [5.746, 4.946, 5.559], [6.584, 3.613, 9.431], [6.662, 2.234, 11.568], [1.703, 10.051, 6.104], [0.897, 1.341, 10.219], [4.581, 7.93, 12.051], [8.113, 6.34, 11.521], [7.493, 4.83, 11.655], [5.318, 7.782, 7.432], [0.31, 5.913, 6.884], [3.46, 8.271, 5.758], [5.479, 8.044, 16.692], [8.858, 8.914, 8.583], [5.643, 9.071, 8.366], [2.813, 8.93, 10.609], [2.117, 8.838, 8.183], [7.311, 4.863, 5.094], [4.976, 3.59, 5.043], [1.847, 2.175, 7.387], [2.095, 8.552, 6.584], [9.408, 7.493, 9.149], [10.274, 0.418, 14.261], [7.692, 0.538, 9.766], [9.296, 1.217, 5.925], [8.275, 7.438, 16.793], [3.111, 3.911, 9.247], [4.357, 10.012, 8.684], [9.771, 6.56, 7.909], [8.283, 6.648, 9.94], [6.4, 3.652, 7.876], [5.002, 7.804, 5.832], [8.697, 2.614, 5.349], [0.168, 7.714, 10.154], [8.28, 0.032, 5.375], [10.274, 0.285, 9.74], [8.668, 0.653, 12.208], [3.349, 6.259, 10.427], [8.951, 0.027, 8.864], [7.316, 0.758, 11.348], [1.78, 7.293, 12.253], [6.719, 10.214, 5.78], [3.318, 1.574, 5.521], [5.481, 2.404, 7.305], [0.739, 1.226, 11.849], [10.172, 0.253, 12.648], [8.514, 4.124, 5.906], [2.295, 0.719, 9.666], [6.064, 8.851, 5.155], [6.447, 3.742, 11.009], [9.595, 6.578, 12.206], [1.253, 4.799, 7.616], [3.141, 7.566, 11.362], [6.636, 2.17, 22.997], [9.394, 9.245, 20.746], [8.101, 2.167, 24.39], [10.646, 0.46, 21.139], [10.517, 3.927, 21.145], [1.383, 5.67, 23.0], [1.383, 9.174, 22.997], [1.386, 2.173, 23.007], [9.359, 9.183, 22.799], [4.147, 7.424, 24.756], [5.28, 9.366, 19.03], [7.721, 8.61, 19.942], [8.888, 4.641, 16.711], [6.953, 3.916, 24.819], [4.11, 9.184, 22.8], [3.094, 2.317, 16.914], [8.026, 3.842, 20.728], [4.145, 3.922, 24.767], [5.523, 7.418, 23.29], [8.105, 5.667, 24.389], [10.709, 2.19, 19.286], [1.708, 7.423, 24.809], [9.361, 2.171, 22.808], [5.517, 0.42, 23.289], [6.805, 0.266, 19.447], [4.229, 0.72, 16.645], [2.219, 2.46, 15.036], [10.767, 0.423, 23.292], [5.376, 0.268, 21.172], [6.96, 7.72, 18.286], [4.037, 9.208, 20.694], [6.958, 7.418, 24.815], [4.168, 5.668, 20.465], [1.422, 0.523, 19.365], [8.105, 9.172, 24.386], [4.019, 2.243, 20.688], [3.818, 4.147, 16.328], [2.601, 7.466, 20.489], [2.855, 5.67, 24.386], [6.632, 9.169, 23.0], [2.854, 2.171, 24.394], [9.393, 3.922, 24.763], [2.848, 4.013, 20.728], [1.701, 0.42, 24.818], [2.831, 0.512, 20.868], [10.661, 5.576, 19.266], [10.201, 9.557, 16.724], [3.942, 6.267, 14.984], [9.392, 0.42, 24.764], [10.204, 7.386, 21.107], [2.787, 9.479, 18.883], [9.225, 5.579, 20.652], [6.95, 0.42, 24.815], [7.271, 9.741, 14.774], [4.143, 0.423, 24.763], [1.705, 3.924, 24.821], [10.77, 7.423, 23.287], [9.284, 2.167, 20.698], [4.163, 9.42, 17.337], [10.769, 3.92, 23.295], [7.72, 5.907, 19.259], [9.36, 5.673, 22.803], [9.397, 7.424, 24.756], [4.113, 5.668, 22.803], [2.854, 9.175, 24.384], [4.11, 2.175, 22.808], [5.517, 3.916, 23.294], [1.304, 3.586, 17.289], [6.634, 5.666, 23.004], [1.364, 3.924, 19.27], [5.086, 7.434, 21.204], [4.948, 4.404, 18.763], [4.316, 6.176, 16.878], [6.496, 2.943, 17.063], [8.97, 1.412, 16.409], [9.567, 6.056, 15.692], [6.826, 3.954, 15.265], [4.698, 3.797, 13.872], [2.965, 4.409, 14.098], [1.442, 7.416, 18.839], [10.766, 9.257, 19.24], [10.407, 9.171, 12.329], [2.917, 7.774, 17.079], [2.549, 4.282, 11.977], [6.295, 5.441, 16.502], [10.697, 2.081, 15.809], [9.897, 7.578, 14.757], [5.087, 6.738, 18.761], [8.688, 9.673, 15.826], [5.516, 1.901, 19.331], [8.162, 0.442, 20.904], [7.414, 9.829, 17.744], [6.734, 3.682, 18.986], [5.367, 3.982, 21.127], [7.98, 5.443, 14.432], [1.413, 5.228, 14.631], [1.434, 0.967, 17.16], [10.96, 7.083, 17.296], [8.007, 2.062, 19.008], [2.703, 5.653, 18.706], [2.826, 2.201, 18.97], [10.006, 3.362, 14.665], [7.11, 7.501, 12.063], [7.202, 2.509, 14.313]]}, "run_times": ["melt and quench of 2 cells with the learned potential PET-MAD, 64 runs (176 atoms): 2,322 to 5,152 s each on 4 vCPUs (AMD EPYC, Intel Xeon).", "r²SCAN relaxation, 127 runs (176 atoms): 468 to 9,899 s each on 16 vCPUs (AMD EPYC, Intel Xeon).", "HSE06 single point, 4 runs (176 atoms): 691 to 1,403 s each on 16 vCPUs (AMD EPYC, Intel Xeon)."]}